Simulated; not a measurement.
{"formula": "Na3Np3GeS8", "space_group": "R-3m", "property": "relaxed structure and formation energy", "method": {"name": "r²SCAN", "program": "dft", "known_error": "On compounds of Pa to Cm in our tests, with or without rVV10, it missed over 50 measured formation enthalpies by 0.07 to 0.08 eV per atom and 147 volumes by 2.2% on average."}, "notes": ["A learned potential took the relaxation's first steps, and DFT finished it. No distortion of lower symmetry was looked for, except any that an order of spins or orbitals brings, so the crystal may be unstable against one.", "The values with spin–orbit coupling rest on a further run, with no atom moved and the spins started along c. All the others leave it out. With Pa to Cm we haven't tested the coupling's effect on the formation energy against measurement, and it can differ much between functionals and between programs.", "The hull is built from a list of measured and predicted phases of these elements, in the same method. Most of those were relaxed by a learned potential and then loosely by DFT, which in a few left the potential's cell as it was.", "In our tests the cohesive energies of Th to Cm missed by up to 1 eV per atom.", "A label such as S1 counts that element's sites, in the structure's order.", "Our list of phases has no other structure of this formula, so none was compared.", "A partly filled 5f shell has several states in r²SCAN, and a calculation can end in one that is up to 0.1 eV per atom above the lowest, with another gap and another ranking of the magnetic orders.", "The moments on neptunium are the spins alone, without the orbital moment, which opposes the spin and is usually as large or larger. The real moments on neptunium, and their order, may be quite different, or they may vanish.", "Neptunium has no stable isotope, so this crystal is radioactive.", "Its two gaps alone don't show whether spin–orbit coupling has inverted the bands.", "With spin–orbit coupling a gap in r²SCAN is usually too narrow, unless the bands are inverted, so it needn't be nearer the real one than the gap without.", "r²SCAN can choose the wrong magnetic order, or give one to a crystal that really has none."], "caution": "Some of these results are doubtful; see the notes after them.", "values": {"formation_energy_eV_per_atom": -1.589, "energy_above_hull_meV_per_atom": 70, "cohesive_energy_eV_per_atom": 4.51, "band_gap_eV": 0.26, "gap_is_direct": false, "least_direct_gap_eV": 0.28, "density_g_per_cm3": 5.03, "volume_Å3_per_atom": 24.42, "magnetic_order": "ferromagnetic", "kind_of_order_is_decided_in_this_method": false, "net_moment_μB_per_formula_unit": 10.0, "formation_energy_with_spin_orbit_eV_per_atom": -1.572, "band_gap_with_spin_orbit_eV": 0.08, "dimensions_of_bonding": 3, "is_polar": false, "nearest_neighbours_Å": {"Ge–S": 2.7, "Np–S": 2.73, "Na–S": 2.9}, "neighbours": {"Na": "6 S (2 at 2.90 and 4 at 2.97 Å) [NaS₆ octahedron, angles 84 to 96°]", "Np": "6 S (4 at 2.73 and 2 at 2.78 Å) [NpS₆ octahedron, angles 84 to 96°]", "Ge": "6 S at 2.70 Å [GeS₆ octahedron, angles 85 to 95°]", "S1": "3 Np at 2.78 Å and 3 Na at 2.90 Å", "S2": "1 Ge at 2.70 Å, 2 Np at 2.73 Å and 2 Na at 2.97 Å"}, "lowest_mixture_of_other_formulas": [{"formula": "Np3S5", "space_group": "Pnma", "share_of_atoms": 0.419, "formation_energy_eV_per_atom": -2.105, "structure_is_from": "the Materials Project"}, {"formula": "Na4Ge2S5", "space_group": "P-1", "share_of_atoms": 0.314, "formation_energy_eV_per_atom": -1.043, "structure_is_by_analogy": true}, {"formula": "Na2NpS3", "space_group": "C2/m", "share_of_atoms": 0.257, "formation_energy_eV_per_atom": -1.746, "structure_is_by_analogy": true}, {"formula": "Ge", "share_of_atoms": 0.009}], "energy_above_that_mixture_meV_per_atom": 70}, "structure": {"cell": {"a": 8.042, "c": 19.616}, "sites": [["Na", "9d", 0.5, 0, 0.5], ["Np", "9e", 0.5, 0, 0], ["Ge", "3a", 0, 0, 0], ["S", "6c", 0, 0, 0.2553], ["S", "18h", 0.1682, 0.8318, 0.5947]], "relaxed_in": "r²SCAN", "before_relaxation": {"source": "a calculated one from the Alexandria database", "space_group": "R-3m", "cell": {"a": 7.986, "c": 19.761}, "sites": [["Na", "9d", 0.5, 0, 0.5], ["Np", "9e", 0.5, 0, 0], ["Ge", "3a", 0, 0, 0], ["S", "6c", 0, 0, 0.2575], ["S", "18h", 0.1658, 0.8342, 0.5952]]}}, "notes_on_the_results": {"notes": ["Through its 6 S, Na shares edges with 4 Na, 4 Np and 2 Ge, and corners with 6 Np. Through its 6 S, Np shares edges with 4 Na, 4 Np and 2 Ge, and corners with 6 Na. Through its 6 S, Ge shares edges with 6 Na and 6 Np.", "The formation energy is relative to bcc Na, α-Np, diamond Ge and orthorhombic S₈.", "The magnetic order is undecided, since an order that lay near or below parallel spins in rougher runs has no final run on this structure.", "A distortion to a lower symmetry strains the crystal by up to 0.4% and shifts atoms by up to 0.05 Å, which is averaged out in the structure that is given. Before that averaging, 1/3 of Np has 6 S (4 at 2.77 and 2 at 2.79 Å) and 2/3 has 6 S (2 at 2.68, 2 at 2.72 and 2 at 2.78 Å).", "The band gap is indirect, from the zone-boundary point k = (0, 0.5, 1) to the zone-boundary point k = (0.5, 0, 0.5). Both edges of the gap belong to the majority spin. The least direct gap within one spin lies at the zone-boundary point k = (0, 0.5, 1). r²SCAN puts the filled 5f levels of neptunium too high and the empty ones too low, so the real gap may be much wider than r²SCAN's. Here k is in the reciprocal axes of the conventional cell."]}, "run_times": {"relaxation_and_ground_state": ["The learned potential PET-OMat, first guess at the structure, which DFT may not use (15 atoms): 8 s on 4 vCPUs (AMD EPYC).", "r²SCAN single point, 3 runs (15 atoms, spin-polarised): from 2.2 min (3×3×3 k-mesh) to 4.4 min (98 k-points, light settings) on 4 vCPUs (Intel Xeon), summing to 9.2 min.", "r²SCAN single point, 14 runs (spin-polarised): from 43 s (15 atoms, 256 k-points, light settings) to 38 min (60 atoms, 64 k-points, light settings) on 16 vCPUs (Intel Xeon), summing to 2.0 h.", "r²SCAN single point, 2 runs (spin-polarised): 14 min (30 atoms, 200 k-points) and 63 min (60 atoms, 64 k-points, light settings) on 32 vCPUs.", "r²SCAN relaxation, 8 runs (spin-polarised): from 2.8 min (15 atoms, 5×5×5 k-mesh, 6 steps) to 1.8 h (60 atoms, 100 k-points, 4 steps) on 16 vCPUs (Intel Xeon), summing to 3.9 h.", "r²SCAN relaxation, 2 runs (60 atoms, spin-polarised): 70 min (36 k-points, 7 steps) and 2.3 h (16 k-points, 9 steps) on 32 vCPUs (Intel Xeon).", "r²SCAN relaxation, with its SCF unconverged, 2 runs (60 atoms, spin-polarised): 6.1 min (36 k-points) and 13 min (16 k-points) on 16 vCPUs.", "r²SCAN single point, with its SCF unconverged (60 atoms, 64 k-points, spin-polarised, light settings): 41 min on 16 vCPUs (Intel Xeon).", "r²SCAN single point with band energies, 3 runs (15 atoms, spin-polarised): from 3.5 min (3×3×3 k-mesh, bands at 15 k-points) to 6.4 min (120 k-points, bands at 55 k-points) on 16 vCPUs (Intel Xeon), summing to 14 min.", "r²SCAN+SOC single point with band energies, 2 runs (15 atoms, 3×3×3 k-mesh): 5.3 min (bands at 15 k-points) and 12 min (with a search for the band edges over many further k-points) on 16 vCPUs (Intel Xeon).", "Together these used 270 vCPU-hours."]}}